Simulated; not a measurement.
{"material": "amorphous Si₂N₂O", "defect": "Au in place of Si", "method": "These results are calculated by density functional theory, in the hybrid HSE06 unless a key names another functional. The film is modelled by 6 periodic cells, with no surface, which were chosen from 32 for a low energy, a wide gap and few dangling bonds. First the learned potential PET-MAD-S 1.6 quenched 1 from the melt at about 60 K/ps, with springs to keep hot anions from pairing; learned NEP potentials quenched 5 from the melt at about 4 K/ps and a chosen density, with springs against gas molecules, and the learned PET-MAD-S 1.6 annealed those. r²SCAN then aged each by keeping whichever of over 100 local disturbances lowered it, and r²SCAN+rVV10 relaxed it to zero stress. Plain r²SCAN then relaxed its atoms once more. Each site is a random Si atom of a cell. The film only relaxes about the defect, and isn't melted or annealed with it, so an impurity that was there during growth may be bonded otherwise. Our plane-wave PAW DFT code relaxed each charge at fixed volume and spin, first in r²SCAN (500 eV) from distorted starts and from the neighbouring charges' structures, and then in HSE06 (450 eV) from the best of those, at the k-point (¼, ¼, ¼), with Γ too for the band edges. Spin–orbit coupling and zero-point motion are left out. Charged cells have Kumagai and Oba's correction, and vertical levels that of Gake et al., both in our own code, with the film's dielectric constants from perturbation theory in r²SCAN, at Γ in one to three of its cells.", "known_error": "In our tests, mostly on vacancies, H and main-group guests in oxides and nitrides, a site's thermodynamic level in HSE06 moved by 0.05 eV in VASP at the same structures (root mean square), by 0.2 in a cell four times as large, and by 0.2 with 60% more starts, which moved a mean of six sites by 0.1. Most hardly moved, and a few by 1 eV or more. Those starts moved HSE06's vertical levels by 0.4 eV, and formation energies in both HSE06 and r²SCAN by 0.2, apart from two sites in Si₃N₄. Where we compared them, HSE06's gaps of such cells lay from about 1.5 eV under measured ones (SiO₂ and AlN) to about 1 over (Nb₂O₅), so whether a level near an edge is in a real film's gap isn't settled.", "check_against_measurements": "We found no measured level of an identified defect in an amorphous nitride. In HSE06, eleven vertical levels in amorphous oxides were 0.9 eV from measured absorption, photoemission and detrapping energies (root mean square), which misses our bar of 0.6, though an absorption also has the attraction that these leave out. The error in a change was 1.2 eV, against 2.1 for predicting none. HSE06's thermodynamic levels in two silicate glasses failed against redox potentials in melts: under 80% of pairs were in order, and changes were worse than predicting none. A melt compensates each charge and these cells don't, and the errors follow the defect's charge, by about 1 eV for each unit.", "definitions": "A level is the Fermi level at which two relaxed charges are equal in energy, whatever barrier lies between them. A vertical level keeps the atoms of its first charge, and has no attraction between electron and hole. Each method's edges are its own highest filled and lowest empty levels of the same cell with nothing added. They can be tail states, and they and the film's own traps can lie on the miscoordinated atoms that a fast quench leaves. U is the level at which a charge gains an electron less that at which it loses one. It is given only at sites where every carrier is on or beside the defect, and the spin on the Au changes in both steps with no bond between anions made or broken, so its mean needn't be the difference of the mean levels. A carrier counts as spread if under about half of it lies in a sphere of 15 atoms' volume. So small a cell can't hold a shallow, hydrogen-like state. A state with no unpaired electron is spin-restricted. Each method has its own state of each charge, which is the lowest that it found, except that one with a spread carrier has to be 0.7 eV lower to count, and one with a carrier trapped elsewhere 0.5 eV. Charges that weren't tried can be lower, as the film itself can trap further carriers. A bond is any contact within 0.45 Å of the covalent radii's sum that no third atom bridges at over 80°. Formation energies have the Fermi level at the method's own valence edge, and exchange atoms with fcc Au and Si. They leave out what the glass itself gained, where undoing the defect shows a gain. If the Au held all the change, its formal valence would be the charge plus 4.", "charges_tried": ["0", "−1", "−2"], "charges_left_out_as_too_large_for_the_cell": ["−3"], "sites": 6, "levels": [{"charges": "0/−1", "above_valence_edge_in_hse06_ev": {"mean": 1.27, "standard_deviation": 0.46, "sites": 6}, "below_conduction_edge_in_hse06_ev": {"mean": 3.41, "standard_deviation": 0.34, "sites": 6}, "above_valence_edge_by_site_in_hse06_ev": [1.65, 1.03, 0.68, 1.11, 1.97, 1.19], "above_valence_edge_where_all_carriers_are_on_or_beside_the_defect_in_hse06_ev": {"mean": 1.58, "standard_deviation": 0.43, "sites": 3}, "above_valence_edge_in_r2scan_ev": {"mean": 0.75, "standard_deviation": 0.49, "sites": 6}, "notes_on_hse06": ["At 3 of the 6 sites a carrier lies mainly on the film's atoms beyond the defect's first neighbours at charge 0, in a trap that the film has anyway or that the defect made.", "At 2 of the 6 sites the spin changes on the atoms beside the Au, and hardly on the Au itself."]}, {"charges": "−1/−2", "above_valence_edge_in_hse06_ev": {"mean": 2.43, "standard_deviation": 0.51, "sites": 6}, "below_conduction_edge_in_hse06_ev": {"mean": 2.25, "standard_deviation": 0.36, "sites": 6}, "above_valence_edge_by_site_in_hse06_ev": [2.94, 1.96, 1.79, 2.85, 2.18, 2.87], "above_valence_edge_in_r2scan_ev": {"mean": 1.84, "standard_deviation": 0.47, "sites": 6}}], "vertical_levels": [{"from_charge": "0", "to_charge": "−1", "above_valence_edge_in_hse06_ev": {"mean": 2.61, "standard_deviation": 0.41, "sites": 3}, "below_conduction_edge_in_hse06_ev": {"mean": 2.26, "standard_deviation": 0.57, "sites": 3}, "above_valence_edge_by_site_in_hse06_ev": [2.4, null, null, 2.35, 3.08, null], "notes_on_hse06": ["At 3 of the 6 sites there is no value, as a carrier lay away from the defect, the orbital nearest the gap wasn't the defect's, the changed state wasn't found on it, or a calculation failed. The mean leaves such sites out."]}, {"from_charge": "−1", "to_charge": "0", "above_valence_edge_in_hse06_ev": {"mean": 0.75, "standard_deviation": 0.43, "sites": 3}, "below_conduction_edge_in_hse06_ev": {"mean": 4.13, "standard_deviation": 0.42, "sites": 3}, "above_valence_edge_by_site_in_hse06_ev": [0.96, null, null, 0.26, 1.03, null], "notes_on_hse06": ["At 3 of the 6 sites there is no value, as a carrier lay away from the defect, the orbital nearest the gap wasn't the defect's, the changed state wasn't found on it, or a calculation failed. The mean leaves such sites out."]}, {"from_charge": "−1", "to_charge": "−2", "above_valence_edge_in_hse06_ev": {"mean": 3.92, "standard_deviation": 0.87, "sites": 6}, "below_conduction_edge_in_hse06_ev": {"mean": 0.76, "standard_deviation": 0.82, "sites": 6}, "above_valence_edge_by_site_in_hse06_ev": [3.77, 2.73, 3.06, 4.7, 4.51, 4.74], "notes_on_hse06": ["At 1 of the 6 sites it lies within the conduction band."]}, {"from_charge": "−2", "to_charge": "−1", "above_valence_edge_in_hse06_ev": {"mean": 1.4, "standard_deviation": 0.52, "sites": 6}, "below_conduction_edge_in_hse06_ev": {"mean": 3.28, "standard_deviation": 0.27, "sites": 6}, "above_valence_edge_by_site_in_hse06_ev": [2.08, 1.25, 0.53, 1.56, 1.31, 1.67]}], "u_by_charge_in_hse06_ev": {"−1": {"mean": 1.29, "sites": 1}}, "states_in_hse06": [{"charge": "0", "sites_by_where_its_carriers_lie": {"on or beside the defect": 3, "some trapped elsewhere in the film": 3}, "sites_where_it_is_the_lowest_of_the_charges_tried_somewhere_in_the_gap": 6, "sites_by_unpaired_electrons": {"1": 6}, "sites_by_element_with_most_spin": {"N": 5, "O": 1}, "the_guests_spin_and_bonds_are_of": "the 3 of these sites with no carrier elsewhere", "spin_on_the_added_Au_where_the_state_has_unpaired_electrons": {"mean": 0.11, "standard_deviation": 0.14, "sites": 3}, "bonds_of_the_added_Au": {"N": {"mean_number": 3.0, "mean_length_angstrom": 2.04}, "O": {"mean_number": 1.0, "mean_length_angstrom": 2.03}}, "formation_energy_in_r2scan_ev": {"mean": 7.97, "standard_deviation": 0.86, "sites": 6}}, {"charge": "−1", "sites_by_where_its_carriers_lie": {"on or beside the defect": 6}, "sites_where_it_is_the_lowest_of_the_charges_tried_somewhere_in_the_gap": 6, "sites_by_unpaired_electrons": {"0": 6}, "bonds_of_the_added_Au": {"N": {"mean_number": 2.3, "mean_length_angstrom": 2.03}, "O": {"mean_number": 1.5, "mean_length_angstrom": 2.0}}, "formation_energy_in_r2scan_ev": {"mean": 8.72, "standard_deviation": 0.68, "sites": 6}}, {"charge": "−2", "sites_by_where_its_carriers_lie": {"on or beside the defect": 6}, "sites_where_it_is_the_lowest_of_the_charges_tried_somewhere_in_the_gap": 6, "sites_by_unpaired_electrons": {"1": 6}, "sites_by_element_with_most_spin": {"Au": 6}, "spin_on_the_added_Au_where_the_state_has_unpaired_electrons": {"mean": 0.43, "standard_deviation": 0.04, "sites": 6}, "bonds_of_the_added_Au": {"N": {"mean_number": 2.2, "mean_length_angstrom": 2.09}, "O": {"mean_number": 1.0, "mean_length_angstrom": 2.07}}, "formation_energy_in_r2scan_ev": {"mean": 10.55, "standard_deviation": 0.97, "sites": 6}}], "film": {"cells": 6, "atoms_in_a_cell": {"N": 44, "O": 22, "Si": 44}, "atoms_of_all_its_cells_by_number_of_bonds_in_r2scan": {"N": {"2": 3, "3": 257, "4": 4}, "O": {"2": 128, "3": 4}, "Si": {"4": 259, "5": 5}}, "density_in_r2scan_rvv10_g_per_cm3": 2.84, "static_dielectric_constant_in_r2scan": 6.31, "electronic_dielectric_constant_in_r2scan": 3.33, "gap_in_hse06_ev": 4.68, "gap_in_r2scan_ev": 3.73, "cells_found_to_trap_one_hole_stably_with_nothing_added_in_hse06": "6 of 6", "level_of_that_hole_above_valence_edge_in_hse06_ev": {"mean": 0.44, "standard_deviation": 0.3, "sites": 6}, "cells_found_to_trap_one_electron_stably_with_nothing_added_in_hse06": "6 of 6", "level_of_that_electron_above_valence_edge_in_hse06_ev": {"mean": 3.75, "standard_deviation": 0.5, "sites": 6}}, "run_times": ["a batch of r²SCAN relaxations in our DFT code, 85 runs (110 atoms): 11 to 739 s each on 16 vCPUs (AMD EPYC, Intel Xeon).", "a batch of r²SCAN single points in our DFT code, 6 runs (110 atoms): 8 to 13 s each on 16 vCPUs (AMD EPYC).", "a batch of HSE06 relaxations in our DFT code, 30 runs (110 atoms): 52 to 5,465 s each on 16 vCPUs (AMD EPYC, Intel Xeon).", "a batch of HSE06 single points in our DFT code, 12 runs (110 atoms): 23 to 540 s each on 16 vCPUs (AMD EPYC)."]}